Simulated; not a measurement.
{"formula": "HoCu2Si2", "space_group": "I4/mmm", "property": "Bader charges", "method": {"name": "r²SCAN, with Bader's analysis of the density", "program": "our DFT code", "known_error": "In our tests on ten compounds of lanthanides with 4f in the core, our DFT code's charge on the lanthanide was 0.03 to 0.08 e higher than VASP's, and no other element's differed by more."}, "notes": ["A Bader charge is not an oxidation state: in a salt it's usually smaller, and in an alloy it also counts how the atoms share the space.", "Our own script averages the atoms' charges, and gives any maximum of the density on a bond between two like atoms of a non-metal or metalloid to those atoms.", "Electrons between the atoms, as in an electride, count as an atom's unless the density has a maximum there.", "The remaining notes are on the crystal's structure and ground state.", "Ho is calculated as trivalent, with its 4f electrons held in the core, so their moment and levels are left out. Its PAW file is pslibrary's, regenerated with an added f projector that was set by agreement with VASP."], "structure": {"cell": {"a": 3.94, "c": 9.904}, "sites": [["Ho", "2a", 0, 0, 0], ["Cu", "4d", 0, 0.5, 0.25], ["Si", "4e", 0, 0, 0.3821]], "relaxed_in": "r²SCAN", "starting_structure": "a calculated one from the Materials Project"}, "values": {"mean_charges_e": {"Ho": 1.62, "Cu": -0.32, "Si": -0.49}, "mean_basin_volumes_Å3": {"Ho": 15.5, "Cu": 13.7, "Si": 16.9}}, "ground_state": {"method": "r²SCAN", "program": "our DFT code", "energy_above_hull_meV_per_atom": 0, "magnetic_order_without_4f_moments": "none"}, "run_times": {"this_property": ["Our DFT code, r²SCAN single point with Bader charges (5 atoms, 1,125 k-points): 16 s on 4 vCPUs (AMD EPYC)."]}}